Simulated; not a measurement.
{"formula": "WO(PO4)", "space_group": "C2/c", "property": "effective masses", "method": {"name": "r²SCAN+U without spin–orbit coupling or phonons, as the bare bands' conductivity masses, averaged over each edge's carriers at 300 K", "program": "The DFT code and BoltzTraP2 26.3.1"}, "notes": ["A carrier's mass is the harmonic mean over directions.", "The distance to the next band is the least at one k-point, among the states within 0.1 eV of the edge.", "Spin–orbit coupling on its heavy atoms can change the masses markedly.", "The moments are held in their order, which a real crystal may have lost at 300 K. Another order, even of nearly the same energy, can halve or double a heavy mass.", "These masses can depend strongly on the U, and with the same U two codes differed by a quarter in one of our tests. Real carriers in such a crystal may hop as small polarons, which are left out.", "The remaining notes are on the crystal's structure and ground state.", "The gap in r²SCAN+U may be too narrow, but a U on Mo or W can also open a gap in a crystal that is really a metal.", "The magnetic orders were compared without spin–orbit coupling, which is strong on W, and can change which is lowest.", "r²SCAN+U can choose the wrong magnetic order, or give one to a crystal that really has none.", "A U can give moments to a compound with one d electron that really has none, as it does the metal SrVO₃, and VO₂, whose ions really pair."], "caution": "Some of these results are doubtful; see the notes after them.", "structure": {"cell": {"a": 7.432, "b": 7.314, "c": 7.338, "beta": 120}, "sites": [["W", "4a", 0, 0, 0], ["P", "4e", 0, 0.3824, 0.25], ["O", "4e", 0, 0.9372, 0.25], ["O", "8f", 0.0069, 0.2605, 0.4236], ["O", "8f", 0.1898, 0.4921, 0.8417]], "relaxed_in": "r²SCAN+U (U = 3 eV on W)", "starting_structure": "a calculated one from the Materials Project"}, "values": {"electron_mass_mₑ": 1.2, "electron_masses_by_direction_mₑ": {"along c": 0.6, "normal to the bc plane": 1.2, "along b": 13}, "electron_density_of_states_mass_mₑ": 1.7, "effective_density_of_conduction_states_at_300_K_per_cm3": 5.4e+19, "distance_to_the_next_conduction_band_of_its_spin_eV": 0.09, "hole_mass_mₑ": 5.1, "hole_masses_by_direction_mₑ": {"at 10° from the normal to the bc plane": 2.7, "along b": 7.1, "at 10° from c": 13}, "hole_density_of_states_mass_mₑ": 8.4, "effective_density_of_valence_states_at_300_K_per_cm3": 6.1e+20, "distance_to_the_next_valence_band_of_its_spin_eV": 0.0}, "ground_state": {"method": "r²SCAN+U", "program": "dft", "energy_above_hull_meV_per_atom": 15, "magnetic_order": "antiferromagnetic"}, "notes_on_the_results": {"notes": ["The magnetic cell is twice as large as the crystal's primitive cell. That folds the bands, so the next band can be the same one, brought from another wavevector.", "The remaining notes are on the crystal's structure and ground state.", "The crystal's relaxation began in space group P-1 with 14 atoms in the primitive cell, and ended within 0.03 Å of the higher symmetry of space group C2/c.", "The crystal lies 15 meV per atom above another structure of this formula, one from the Materials Project in space group P2_12_12_1."], "on_the_method": {"known_error": "We have no test on magnets or on bands as narrow as its holes', whose masses depend strongly on the functional and the U, and whose real carriers often hop as small polarons."}}, "run_times": {"this_property": ["r²SCAN+U single point with band energies, 6 runs (28 atoms, 5×5×5 k-mesh, spin-polarised): from 19 s (bands at 5 k-points) to 74 s (bands at 320 k-points) on 16 vCPUs, summing to 4.6 min.", "BoltzTraP2, band interpolation and Boltzmann transport (28 atoms, 8 bands, 562 irreducible k-points): 22 s on 4 vCPUs (AMD EPYC).", "Together these used 75 vCPU-minutes."]}}